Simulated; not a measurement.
{"formula": "Hf2Co2Ir2GaAl", "space_group": "P-4m2", "property": "surface energy and work function", "of": {"face": "(1 0 1)", "terminations": ["2 Co, with GaAl at 0.89 Å beneath it as cut", "2 Hf, with 2 Ir at 0.89 Å beneath it as cut"]}, "method": {"name": "r²SCAN on a slab", "program": "dft", "known_error": "In our r²SCAN tests on four faces of Fe and Ni, work functions were 0.25 to 1.0 eV too low, and Fe's mean surface energy matched measurement; other magnets' are untested."}, "notes": ["The slab was started in the crystal's magnetic order, and no other was tried at the face.", "The surface stress is rough: in our test on one face of a metal, it went from 0.8 to 1.9 N/m with the mesh and the thickness.", "The moments are sizes, for each element's outermost atoms, however deep those lie. Each is within a sphere whose radius is about 0.4 of its atom's shortest bond, so a change in that bond at the face changes the value by that alone.", "The slab's two sides differ, so its energy and stress are their means, and any pair of numbers is in the order of the terminations.", "The slab is bare and stoichiometric. A learned potential (PET-OMat) chose its cut and starting positions, from which r²SCAN relaxed it, with its middle held. A reconstruction may have been missed, and no other thickness was tried.", "The values leave out spin–orbit coupling.", "The remaining notes are on the crystal's structure and ground state.", "r²SCAN can give a metal moments that are too large, or that the real one lacks, and can choose the wrong order."], "structure": {"cell": {"a": 4.378, "c": 6.197}, "sites": [["Hf", "1a", 0, 0, 0], ["Hf", "1c", 0.5, 0.5, 0.5], ["Co", "2g", 0, 0.5, 0.2505], ["Ir", "2g", 0, 0.5, 0.7469], ["Ga", "1b", 0.5, 0.5, 0], ["Al", "1d", 0, 0, 0.5]], "relaxed_in": "r²SCAN", "starting_structure": "a calculated one from the Open Quantum Materials Database", "slab": {"atoms": 24, "thickness_A": 10.7, "surface_cell": {"a": 4.38, "b": 7.59, "gamma": 90.0}}}, "values": {"mean_surface_energy_J_per_m2": 2.3, "work_function_eV": [3.72, 2.97], "mean_tensile_surface_stress_averaged_over_directions_N_per_m": 3.1, "outer_atoms_move_out_from_slab_middle_A": [{"Co": -0.22}, {"Hf": -0.07}], "moment_within_spheres_of_topmost_atoms_μB": [{"Co": 1.93}, {"Co": 1.27}], "their_moment_within_spheres_in_the_crystal_μB": [{"Co": 1.45}, {"Co": 1.45}]}, "ground_state": {"method": "r²SCAN", "program": "dft", "energy_above_hull_meV_per_atom": 0, "magnetic_order": "antiferromagnetic"}, "notes_on_the_results": {"notes": ["The cut breaks 18.1 Co–Ir (3.08 to 3.12 Å), 18.1 Hf–Co (2.68 Å), 9.0 Hf–Al (3.10 Å), 9.0 Hf–Ga (3.10 Å), 6.0 Hf–Ir (2.67 to 2.69 Å), 3.0 Co–Al (2.68 Å), 3.0 Co–Ga (2.68 Å), 3.0 Ir–Al (2.67 Å) and 3.0 Ir–Ga (2.69 Å) bonds per nm², for the two new faces together.", "Another cut of this face gives 2.32 J/m², as the mean of its two sides."]}, "run_times": {"this_property": ["The learned potential PET-OMat, first guess at the structure, which DFT may not use (8 atoms): 10 s on 4 vCPUs (AMD EPYC).", "The learned potential PET-OMat, screening and relaxations of candidate slabs, 4 runs (at most 96 atoms): from 17 s (1 face) to 2.6 min (13 faces) on 16 vCPUs (AMD EPYC), summing to 4.2 min.", "r²SCAN relaxation in a fixed cell, 6 runs (spin-polarised, cell with vacuum): from 99 s (24 atoms, 45 k-points, 6 steps) to 6.3 min (24 atoms, 54 k-points, 5 steps) on 16 vCPUs, summing to 21 min.", "r²SCAN single point, 10 runs (spin-polarised): from 76 s (8 atoms, 1,755 k-points) to 5.1 min (24 atoms, 104 k-points, cell with vacuum) on 16 vCPUs, summing to 28 min.", "Together these used 14 vCPU-hours.", "These runs were for 6 cuts of its faces together."]}}